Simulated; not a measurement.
{"formula": "V2Rh2Au", "space_group": "P4/mbm", "property": "relaxed structure and formation energy", "method": {"name": "r²SCAN", "program": "dft", "known_error": "On magnetic metals in our tests, it missed measured formation enthalpies by 0.08 eV per atom and volumes by 2% on average. Its competing phases and elements may have used any of our builds. Put on one zero, their energies agreed within 0.13 meV per atom in nine of ten, but about one magnetic run in fifty ended in another state."}, "notes": ["A learned potential took the relaxation's first steps, and DFT finished it. No distortion of lower symmetry was looked for, except any that an order of spins or orbitals brings, so the crystal may be unstable against one.", "The values with spin–orbit coupling rest on a further run, with no atom moved and the spins started along c. All the others leave it out.", "The hull is built from a list of measured and predicted phases of these elements, in the same method. Most of those were relaxed by a learned potential and then loosely by DFT, which in a few left the potential's cell as it was.", "In our tests the cohesive energies of 22 transition metals missed by 0.4 eV per atom on average, and a compound carries its elements' errors in proportion.", "The states at the Fermi level are averaged over about 0.1 eV.", "The formation energy is relative to bcc V, fcc Rh and fcc Au.", "Our list of phases has no other structure of this formula, so none was compared.", "r²SCAN can give a metal moments that are too large, or that the real one lacks, and can choose the wrong order."], "values": {"formation_energy_eV_per_atom": -0.277, "energy_above_hull_meV_per_atom": 81, "cohesive_energy_eV_per_atom": 5.01, "band_gap_eV": 0.0, "states_at_fermi_level_per_eV_per_atom": 0.77, "unenhanced_sommerfeld_coefficient_mJ_per_K2_per_mol_of_atoms": 1.81, "density_g_per_cm3": 11.42, "volume_Å3_per_atom": 14.68, "magnetic_order": "antiferromagnetic", "kind_of_order_is_decided_in_this_method": true, "net_moment_μB_per_formula_unit": 0.0, "formation_energy_with_spin_orbit_eV_per_atom": -0.283, "band_gap_with_spin_orbit_eV": 0.0, "states_at_fermi_level_with_spin_orbit_per_eV_per_atom": 0.79, "dimensions_of_bonding": 3, "is_polar": false, "nearest_neighbours_Å": {"V–Rh": 2.52, "Au–Au": 2.77}, "neighbours": {"V": "6 Rh (2 at 2.52 and 4 at 2.57 Å), 2 V at 2.77 Å and 4 Au at 3.06 Å", "Rh": "6 V (2 at 2.52 and 4 at 2.57 Å), 3 Rh (1 at 2.73 and 2 at 2.77 Å) and 2 Au at 2.84 Å", "Au": "2 Au at 2.77 Å, 4 Rh at 2.84 Å and 8 V at 3.06 Å"}, "lowest_mixture_of_other_formulas": [{"formula": "VRh", "space_group": "Cmmm", "share_of_atoms": 0.6, "formation_energy_eV_per_atom": -0.442, "structure_is_from": "the Materials Project"}, {"formula": "VAu3", "space_group": "P4/mmm", "share_of_atoms": 0.267, "formation_energy_eV_per_atom": -0.134, "structure_is_from": "Alexandria"}, {"formula": "VRh3", "space_group": "P6_3/mmc", "share_of_atoms": 0.133, "formation_energy_eV_per_atom": -0.424, "structure_is_from": "the Materials Project"}], "energy_above_that_mixture_meV_per_atom": 81}, "structure": {"cell": {"a": 7.276, "c": 2.774}, "sites": [["V", "4g", 0.1628, 0.6628, 0], ["Rh", "4h", 0.3671, 0.8671, 0.5], ["Au", "2b", 0, 0, 0.5]], "relaxed_in": "r²SCAN", "before_relaxation": {"source": "a calculated one from the Alexandria database", "space_group": "P4/mbm", "cell": {"a": 7.33, "c": 2.777}, "sites": [["V", "4g", 0.1631, 0.6631, 0], ["Rh", "4h", 0.3675, 0.8675, 0.5], ["Au", "2b", 0, 0, 0.5]]}}, "notes_on_the_results": {"notes": ["The VRh₃ in the mixture lies 9 meV per atom below a measured form, which is in space group Pm-3m (COD 1523066)."]}, "run_times": {"relaxation_and_ground_state": ["The learned potential PET-OMat, first guess at the structure, which DFT may not use (10 atoms): 9 s on 4 vCPUs (Intel Xeon).", "r²SCAN single point, 8 runs (10 atoms): from 10 s (288 k-points, light settings) to 37 s (576 k-points, spin-polarised) on 4 vCPUs (AMD EPYC), summing to 3.0 min.", "r²SCAN single point, 8 runs (20 atoms, spin-polarised): from 8 s (144 k-points, light settings) to 33 s (288 k-points) on 16 vCPUs (AMD EPYC), summing to 2.4 min.", "r²SCAN relaxation, 2 runs (spin-polarised): 12 s (10 atoms, 252 k-points, 6 steps) and 22 s (20 atoms, 126 k-points, 4 steps) on 16 vCPUs (AMD EPYC).", "r²SCAN single point (20 atoms, 160 k-points, spin-polarised, light settings): 42 s on 16 vCPUs (AMD EPYC).", "r²SCAN single point with band energies (20 atoms, 288 k-points, bands at 125 k-points, spin-polarised): 52 s on 16 vCPUs (AMD EPYC).", "r²SCAN single point with density of states (20 atoms, 99 k-points, 792-point k-mesh for the density of states, spin-polarised): 30 s on 16 vCPUs (AMD EPYC).", "r²SCAN+SOC single point with density of states (20 atoms, 99 k-points, 792-point k-mesh for the density of states): 3.0 min on 16 vCPUs (AMD EPYC).", "Together these used 2.3 vCPU-hours."]}}